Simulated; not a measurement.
{"formula": "NaPaGeO5", "space_group": "C2/c", "property": "spin–orbit splittings at the band edges", "method": {"name": "r²SCAN with spin–orbit coupling", "program": "dft", "known_error": "In our tests on 11 semiconductors with no atom heavier than tellurium, r²SCAN's split-off energies were typically 5% under the measured ones (in Carrier and Wei, arXiv:cond-mat/0403409), while its gaps are usually too narrow, and its spin splittings have had only one test against measurement (Sakano et al., arXiv:1205.3005)."}, "notes": ["The bands, and so the gap, were made self-consistent with spin–orbit coupling, with no atom moved.", "The crystal has an inversion, which with time reversal keeps every level twofold, so no band's spins are split.", "Coordinates of k are in the reciprocal axes of the conventional cell.", "The remaining notes are on the crystal's structure and ground state.", "Few compounds of Pa have been made, so a missing competing phase is likelier than usual.", "Where empty 5f levels set the gap, that in r²SCAN can be far narrower than a hybrid functional's, and we haven't tested it against measurement.", "With spin–orbit coupling a gap in r²SCAN is usually too narrow, so it needn't be nearer the real one than the gap without."], "values": {"r²SCAN_gap_without_the_coupling_eV": 3.7, "r²SCAN_gap_with_the_coupling_eV": 3.43, "valence_top_at": "Γ", "conduction_bottom_at": "zone-boundary point k = (0, 1, 0)", "valence_spin_splitting_meV": 0, "valence_spin_splitting_coefficient_α_eV_Å": 0, "conduction_spin_splitting_meV": 0, "conduction_spin_splitting_coefficient_α_eV_Å": 0}, "structure": {"cell": {"a": 7.179, "b": 9.323, "c": 7.928, "beta": 114.03}, "sites": [["Na", "4e", 0, 0.3342, 0.25], ["Pa", "4a", 0, 0, 0], ["Ge", "4e", 0, 0.6778, 0.25], ["O", "4e", 0, 0.0832, 0.25], ["O", "8f", 0.1041, 0.2115, 0.631], ["O", "8f", 0.1806, 0.4382, 0.9057]], "relaxed_in": "r²SCAN", "starting_structure": "a calculated one from the Alexandria database"}, "ground_state": {"method": "r²SCAN", "program": "dft", "energy_above_hull_meV_per_atom": 39, "magnetic_order": "none"}, "notes_on_the_results": {"notes": ["Without the coupling, neither edge is a threefold level that lies clear of the other bands, so no split-off energy is given."]}, "run_times": {"this_property": ["r²SCAN+SOC single point with band energies (16 atoms, 45 k-points, with a search for the band edges over many further k-points): 18 s on 16 vCPUs (Intel Xeon)."]}}